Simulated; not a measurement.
{"material": "amorphous Ge₂₂Se₅₃Te₂₅", "nominal_atomic_percent": {"Ge": 22.0, "Se": 53.0, "Te": 25.0}, "how_its_cells_were_made": "A learned potential (a NEP) cooled 6 melts of about 100 atoms (starting temperature 1200 K) at 0.7 K/ps, under 0.3 GPa, and another, PET-MAD, annealed them. VASP, in r²SCAN+rVV10 without spin, then relaxed each glass's atoms and volume at 0 K. The melts were cooled under a load, which was chosen to bring six trial glasses near their measured densities. So fast a quench leaves more disorder than a real glass has, and the composition may really crystallise or unmix.", "cell": "Number 3 of 6. One cell's values scatter about the glass's.", "atoms_in_the_cell": {"Ge": 22, "Se": 53, "Te": 25}, "structure": {"method": "A learned potential's quench, last relaxed in r²SCAN+rVV10 by our DFT code.", "cubic_cell_side_angstrom": 14.894, "positions_angstrom": {"Ge": [[3.14, 5.23, 4.63], [7.54, 11.98, 7.6], [7.45, 10.09, 1.22], [5.77, 5.47, 10.66], [9.62, 14.13, 5.58], [14.16, 3.9, 12.35], [14.17, 14.04, 12.13], [4.68, 4.2, 2.2], [13.69, 4.96, 0.92], [2.14, 4.19, 14.54], [8.24, 2.99, 11.63], [7.29, 9.97, 4.77], [8.47, 0.31, 8.8], [9.6, 10.34, 13.32], [6.82, 8.15, 13.04], [9.02, 5.41, 9.07], [2.82, 6.02, 8.15], [0.45, 7.24, 13.56], [0.14, 4.12, 6.27], [8.64, 7.31, 3.05], [11.84, 12.17, 12.47], [9.72, 10.47, 5.44]], "Se": [[2.13, 8.15, 7.4], [7.95, 11.65, 14.41], [0.94, 9.45, 12.9], [2.72, 14.24, 3.65], [13.9, 7.28, 0.55], [14.42, 6.17, 11.64], [2.62, 6.42, 14.01], [9.13, 1.23, 4.32], [6.16, 5.89, 12.95], [5.83, 8.61, 0.27], [9.61, 10.81, 7.79], [0.84, 5.8, 4.78], [1.4, 2.85, 12.72], [9.65, 4.85, 11.27], [0.82, 3.88, 1.59], [2.29, 0.04, 8.13], [12.26, 4.93, 2.79], [6.6, 11.42, 2.97], [12.61, 3.72, 14.12], [7.35, 1.95, 7.44], [10.63, 7.06, 8.4], [6.32, 9.46, 11.1], [7.39, 13.38, 5.69], [3.8, 6.36, 2.65], [14.85, 0.79, 10.54], [6.56, 7.82, 4.03], [4.2, 14.47, 13.57], [1.22, 4.26, 8.38], [8.26, 3.08, 14.01], [12.07, 14.45, 13.15], [10.49, 1.27, 2.41], [3.14, 10.22, 3.45], [11.76, 10.59, 14.24], [8.38, 5.62, 1.41], [12.69, 4.21, 6.6], [13.66, 11.99, 11.0], [6.05, 3.11, 10.68], [4.52, 5.72, 6.53], [0.61, 11.37, 8.12], [9.35, 1.0, 10.91], [0.91, 13.51, 13.8], [9.19, 8.04, 13.11], [3.63, 2.99, 3.97], [0.55, 2.06, 5.13], [9.84, 11.63, 11.34], [9.55, 9.21, 1.97], [10.81, 12.41, 4.43], [10.52, 14.57, 7.75], [7.0, 6.68, 9.04], [10.0, 6.76, 4.94], [3.49, 6.05, 10.44], [7.16, 13.31, 9.5], [4.29, 3.26, 0.06]], "Te": [[2.24, 9.97, 0.17], [5.1, 11.42, 12.17], [9.27, 3.57, 7.21], [0.07, 11.34, 1.27], [0.5, 0.56, 0.49], [4.52, 14.73, 6.96], [5.8, 10.18, 6.93], [4.9, 0.01, 2.52], [6.57, 14.68, 12.55], [8.12, 0.59, 14.6], [14.87, 13.15, 4.92], [7.19, 3.91, 2.85], [2.72, 11.52, 10.75], [13.29, 11.76, 6.81], [0.27, 9.01, 8.95], [11.62, 8.72, 5.04], [4.59, 12.94, 0.67], [12.72, 5.69, 8.72], [12.63, 2.41, 3.23], [13.73, 0.5, 6.29], [12.97, 2.51, 10.51], [0.67, 10.21, 3.74], [2.92, 14.28, 10.51], [13.77, 14.22, 2.35], [3.77, 12.57, 5.32]]}}, "density": {"method": "The volume that VASP's r²SCAN+rVV10 gave after the learned potential's quench.", "known_error": "It was about 4% under the measured density in 32 chalcogenide glasses and films.", "g_per_cm3": 4.51}, "thermal_conductivity": {"method": "Calculated by the harmonic theory of Allen and Feldman, in r²SCAN+rVV10 without spin, by our plane-wave PAW DFT code. That relaxed the cell's atoms again at its volume, to 0.003 eV/Å, and found its force constants by perturbation theory, at 300 eV and Γ. They were interpolated to 4×4×4 wavevectors. The long-ranged forces of the Born charges are left out in this cell, where the filled and empty levels at that k-point, which may be a defect's, lie within 0.5 eV, and the levels there are smeared by 0.05 eV. A mode's diffusivity sums its couplings to the others by the heat flux, and we gave that sum's delta function a Gaussian's standard deviation of 0.34 meV, which is four spacings of the lower half of the modes. The modes have Bose–Einstein statistics, and the structure is frozen at every temperature. Anharmonicity, the long free paths of sound waves, any electrons' heat and a film's interfaces are left out.", "known_error": "It usually reads low, and it failed its check on changes. For about 35 chalcogenide glasses and films at room temperature, it gave a median of about 0.75 of the measured value, and 0.6 to 1.15 for eight in ten. Most bulk selenides read about 0.7, as did Ge₂Sb₂Te₅, the best-measured film, while one laboratory's films and two Te-rich glasses mostly read high. It followed the changes among bulk Ge–Ga–Se glasses, but among like tellurides it did worse than assuming none. Other temperatures are unchecked, and many such glasses soften or crystallise below 600 K.", "cautions": ["Some of these results are doubtful; see the notes after them."], "at_300_k_w_per_m_k": 0.114, "along_x_y_and_z_at_300_k_w_per_m_k": [0.0981, 0.123, 0.121], "by_temperature_w_per_m_k": {"100 K": 0.106, "150 K": 0.111, "200 K": 0.112, "250 K": 0.113, "300 K": 0.114, "400 K": 0.115, "500 K": 0.115, "600 K": 0.115}, "notes_on_the_results": {"cautions": ["In this cell, some interpolated modes away from Γ are imaginary, and are left out."]}}, "run_times": ["r²SCAN+rVV10 relaxation, perturbation theory and Allen–Feldman sums in our DFT code (100 atoms): 2,909 s on 16 vCPUs (AMD EPYC)."]}